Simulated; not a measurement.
{"formula": "Ge2SiS6", "space_group": "Ibam", "property": "Seebeck coefficient against doping and temperature", "of": {"carriers": "holes"}, "method": {"name": "Boltzmann equation at a constant relaxation time, on HSE06's bands with spin–orbit coupling, as our own script fitted them to its levels and r²SCAN's", "program": "The DFT code and BoltzTraP2 26.3.1", "known_error": "In our only tests with gaps over 1 eV in r²SCAN, on three oxides and TiCoSb, whose gaps reach 2.2 eV, it fell short of all 14 measured coefficients, typically by a third. Our checks add no k-points between the lines that a note describes, so a value can occasionally be off by several times what they show, above all where many bands cross near an edge, as in a supercell."}, "notes": ["Each mass is that of one parabolic band with as many holes and the same conductivity or Seebeck coefficient.", "The values without an axis are for grains of all orientations side by side.", "While one sign of carrier conducts, the coefficient depends on how the relaxation time changes with energy, and not on its length. The second set of values has scattering in proportion to the density of states, which in doped crystals missed measurements by more, nearly always falling short, and sometimes had the wrong sign.", "The highest power factor is sought among the dopings of 10¹⁷ to 10²¹ per cm³ that give the coefficient the carriers' own sign, and leave the Fermi level within 0.5 eV of the gap.", "Doping only moves the Fermi level in the static crystal's bands, which is crude at 10²¹ per cm³. Phonon drag and polarons are left out, and whether the crystal can be so doped or so heated isn't calculated.", "The remaining notes are on the crystal's structure and ground state.", "The gap in r²SCAN is typically 20 to 30% too narrow, by our tests."], "structure": {"cell": {"a": 5.983, "b": 12.701, "c": 11.409}, "sites": [["Ge", "8j", 0.0899, 0.1688, 0], ["Si", "4a", 0, 0, 0.25], ["S", "8j", 0.2175, 0.3344, 0], ["S", "16k", 0.2416, 0.0902, 0.1565]], "relaxed_in": "r²SCAN", "starting_structure": "a calculated one from the Alexandria database"}, "values": {"net_doping_per_cm3": [1e+18, 1e+19, 1e+20, 1e+21], "seebeck_coefficient_microvolt_per_K": {"300 K": [579, 381, 192, 59], "600 K": [668, 470, 275, 105], "900 K": [717, 519, 322, 138]}, "seebeck_coefficient_with_scattering_by_density_of_states_microvolt_per_K": {"300 K": [532, 334, 147, 32], "600 K": [613, 415, 221, 58], "900 K": [661, 463, 267, 86]}, "seebeck_coefficient_by_axis_microvolt_per_K": {"a": {"300 K": [575, 378, 189, 55], "600 K": [661, 463, 268, 90], "900 K": [702, 504, 307, 116]}, "b": {"300 K": [564, 366, 173, 55], "600 K": [659, 461, 268, 148], "900 K": [749, 551, 358, 202]}, "c": {"300 K": [583, 386, 197, 61], "600 K": [673, 475, 280, 104], "900 K": [717, 519, 322, 133]}}, "conductivity_over_relaxation_time_1e18_per_ohm_m_s": {"300 K": [0.017, 0.17, 1.7, 15], "600 K": [0.016, 0.16, 1.6, 14], "900 K": [0.014, 0.14, 1.4, 12]}, "conductivity_over_relaxation_time_by_axis_1e18_per_ohm_m_s": {"a": {"300 K": [0.014, 0.14, 1.4, 12], "600 K": [0.013, 0.13, 1.2, 10], "900 K": [0.011, 0.11, 1.0, 8.4]}, "b": {"300 K": [0.0068, 0.067, 0.65, 3.5], "600 K": [0.0054, 0.054, 0.52, 4.2], "900 K": [0.005, 0.05, 0.49, 4.7]}, "c": {"300 K": [0.031, 0.31, 3.2, 30], "600 K": [0.03, 0.3, 3.0, 27], "900 K": [0.027, 0.27, 2.7, 23]}}, "fermi_level_below_the_valence_band_top_eV": {"300 K": [-0.11, -0.05, 0.02, 0.17], "600 K": [-0.28, -0.16, -0.03, 0.15], "900 K": [-0.47, -0.29, -0.1, 0.12]}, "conductivity_mass_in_electron_masses": {"300 K": [1.6, 1.6, 1.6, 1.9], "600 K": [1.7, 1.8, 1.8, 2.0], "900 K": [2.0, 2.0, 2.0, 2.3]}, "seebeck_mass_in_electron_masses": {"300 K": [1.9, 1.9, 1.9, 2.0], "600 K": [1.9, 1.9, 1.9, 1.9], "900 K": [1.9, 1.9, 1.9, 1.8]}, "highest_power_factor_over_relaxation_time_1e10_W_per_m_K2_s": {"300 K": 6.9, "600 K": 17, "900 K": 24}, "doping_at_that_power_factor_per_cm3": {"300 K": 2e+20, "600 K": 5e+20, "900 K": 7e+20}, "seebeck_coefficient_at_that_power_factor_microvolt_per_K": {"300 K": 137, "600 K": 153, "900 K": 169}, "gap_of_these_bands_eV": 2.73}, "ground_state": {"method": "r²SCAN", "program": "dft", "energy_above_hull_meV_per_atom": 52, "magnetic_order": "none"}, "notes_on_the_results": {"notes": ["The bands are r²SCAN's, corrected by a fit to HSE06's own levels at 36 k-points. Near the edges the fit misses a point that is left out of it by about 4 meV, on average.", "The bands have a gap of 2.73 eV, against a gap of 1.99 eV in r²SCAN with spin–orbit coupling.", "Within 0.3 eV of their top, the valence bands have maxima at the zone-boundary point k = (0, 1, 0) (one valley) and at Γ (one valley, 0.20 eV lower). Here k is in the reciprocal axes of the conventional cell. Valleys with a barrier of under 15 meV between them count as one. Where two bands cross, the interpolation can make the crossing look like a valley.", "The sums count the calculated bands' states within 1.2 eV of the band edges, with BoltzTraP2's limit on the Fermi function's argument (fd._FD_XMAX) set to 60. For the second set, our script finds the mean squared velocity at each energy in bins of 0.005 meV, on up to eight randomly shifted k-meshes.", "BoltzTraP2 interpolated the bands from 4,785 k-points that symmetry leaves distinct, and misses further points near the edges by about 1 meV. The crystal's lattice planes lie up to 8.5 Å apart, so each k-point near a band edge was put on a line of 16 across the zone, at right angles to those planes. As a check, the sums were repeated with lines of half as many, with other random shifts. That changes the given tables of Seebeck coefficients and conductivities by 1% or less, with a coefficient's size taken as at least 86 μV/K and at most 500.", "The remaining notes are on the crystal's structure and ground state.", "The crystal's relaxation began in space group C2/c with 18 atoms in the primitive cell, and ended within 0.03 Å of the higher symmetry of space group Ibam."]}, "run_times": {"this_property": ["r²SCAN+SOC single point with band energies, 8 runs (18 atoms, 24 k-points): from 12 s (bands at 6 k-points) to 65 s (bands at 87 k-points) on 16 vCPUs (AMD EPYC), summing to 6.7 min.", "Gaussian-process model of a hybrid's correction to the bands, 3 runs: 4 to 5 s each on 4 vCPUs (AMD EPYC), summing to 13 s.", "HSE06+SOC single point with band energies, 2 runs (18 atoms, 12 k-points, light settings): 71 s (bands at 12 k-points) and 97 s (bands at 18 k-points) on 32 vCPUs (AMD EPYC).", "r²SCAN+SOC single point with band energies, 41 runs (18 atoms, 24 k-points): from 58 s to 5.9 min (both of those: bands at 106 k-points) on 16 vCPUs (Intel Xeon), summing to 93 min.", "BoltzTraP2, band interpolation and Boltzmann transport (18 atoms, 15 bands, 4,785 irreducible k-points): 3.7 min on 16 vCPUs (AMD EPYC).", "BoltzTraP2, band interpolation and Boltzmann transport (18 atoms, 15 bands, 2,241 irreducible k-points): 42 s on 4 vCPUs (Intel Xeon).", "BoltzTraP2, band interpolation and search for valleys (18 atoms, 15 bands, 420 irreducible k-points): 4 s on 4 vCPUs (AMD EPYC).", "Together these used 29 vCPU-hours."]}}